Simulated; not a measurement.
{"formula": "La3SnO", "space_group": "C2/m", "property": "plasma frequency and Fermi velocity", "method": {"name": "r²SCAN+rVV10", "program": "The DFT code and BoltzTraP2 26.3.1", "known_error": "In our tests on 28 metals, its plasma frequencies missed the measured ones by 13% in the median and were mostly too high, most of all in the magnets Fe and FeSn, at 1.7 and 2.6 times the measured."}, "notes": ["BoltzTraP2 interpolated the bands from 4106 irreducible k-points. The sums over the Fermi surface are at 300 K, without spin–orbit coupling. The plasma frequency is Drude's, unscreened. All electrons are taken to have one mean free path λ, which isn't calculated. Correlations that make electrons heavier are left out."], "values": {"plasma_frequency_eV": 1.73, "rms_fermi_velocity_1e5_m_per_s": 2.42, "resistivity_times_mean_free_path_1e-16_ohm_m2": 44.7, "lowest_plasma_frequency_eV": 1.21, "highest_plasma_frequency_eV": 2.02, "resistivity_times_mean_free_path_along_best_axis_1e-16_ohm_m2": 34.4, "resistivity_times_mean_free_path_along_worst_axis_1e-16_ohm_m2": 80.3}, "structure": {"cell": {"a": 14.555, "b": 4.82, "c": 8.931, "beta": 111.72}, "sites": [["La", "2a", 0, 0, 0], ["La", "2c", 0, 0, 0.5], ["La", "4i", 0.2512, 0, 0.3584], ["La", "4i", 0.3341, 0, 0.0052], ["Sn", "4i", 0.4391, 0, 0.7129], ["O", "4i", 0.1849, 0, 0.0738]], "relaxed_in": "r²SCAN+rVV10", "starting_structure": "a calculated one from the Alexandria database"}, "ground_state": {"method": "r²SCAN+rVV10", "program": "dft", "energy_above_hull_meV_per_atom": 93, "magnetic_order": "none"}, "notes_on_the_results": {"notes": ["The plasma frequency is 2.02 eV at 19° from a, 1.85 along b and 1.21 at 19° from the normal to the ab plane, with a root mean square of 1.73. On their own k-mesh, these sums have 0.57 states per eV and atom at the Fermi level.", "The resistivity times λ is 34.4 × 10⁻¹⁶ Ω m² at 2° from [10−1], 39.0 along b and 80.3 at 23° from the normal to the ab plane, with a harmonic mean of 44.7.", "The remaining notes are on the crystal's structure and ground state.", "The crystal lies 93 meV per atom above another structure of this formula, one from Alexandria in space group Pm-3m."]}, "run_times": {"this_property": ["r²SCAN+rVV10 single point with band energies, 10 runs (10 atoms, 200 k-points): from 12 s (bands at 86 k-points) to 2.1 min (bands at 1,513 k-points) on 16 vCPUs, summing to 8.9 min.", "BoltzTraP2, band interpolation and Boltzmann transport, 4 runs (10 atoms, 6 bands): from 2 s (86 irreducible k-points) to 9 s (1,513 irreducible k-points) on 4 vCPUs (AMD EPYC), summing to 16 s.", "BoltzTraP2, band interpolation and Boltzmann transport (10 atoms, 6 bands, 4,106 irreducible k-points): 40 s on 32 vCPUs (Intel Xeon).", "Together these used 2.8 vCPU-hours."]}}